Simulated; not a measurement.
{"series": "The residual resistivity of Ni2Al3 (D513) with O between the sites (begun near sites of Ni, with those atoms pushed between the sites instead)", "what_changes": "their number", "about": "These values are gathered from the members' own records, and the series may have further members that aren't given here. A pair of members is compared in the methods that have both. The methods disagree on it if two put it in opposite orders, each by more than any stated margin, and it's otherwise too close to tell if one is within that margin. Signs are counted likewise. A percentage is null where the mean size is within the margin. Agreement between methods doesn't show that they're right.", "quantities": [{"quantity": "the residual resistivity, in µΩ·cm", "methods_and_checks": ["The Kubo–Greenwood formula on plane-wave DFT in VASP, with our own extrapolation from an added scattering rate η to none, in three random supercells of about 200 sites, with their atoms at rest after relaxations by a learned potential and then PBEsol. The cells' scatter leaves a value unsure by several per cent or more, in all the methods alike, so close members' order is unsure. We didn't calculate whether a crystal would hold so much disorder. We compared about 680 of our results with about 3 defects for each 100 sites, in PBEsol, with the dilute limit by another method and program, which they needn't match exactly. In hosts with ample carriers, about 530 defects with no spin gave a median of 0.99 times that limit, with four fifths between 0.78 and 1.22 times, and all between 0.3 and 2.5. Another 70 weak scatterers, whose limit is under 5 µΩ·cm, gave 0.8 to 2.3 times, and 34 that were run with spin 0.2 to 1.9. In semimetals and other hosts with few carriers, 46 gave 0.1 to 3.3 times. That leaves out the cases that we call unresolved and ten whose guests lay in another place, and no larger amount was compared. The functionals share these errors, so their spread is no bound on them. This method narrowly passed its lab check on crystals. r²SCAN (or PBEsol, for three with moments) was off by a factor of 1.32 on average, where our limit for passing is 1.35, against the measured residual resistivities of 21 crystals with 2 to 26% of vacancies or solutes. It gave 0.6 to 1.3 times the measured value, but 3.5 times for one nitride whose perfect crystal is unstable. It put in the right order all ten pairs that differ only in amount, and whose measured values differ by over 20%. None had interstitials or exchanged atoms, and none was of NiAl, TiN, Ru, Mo, Rh or Ir."], "members": [{"member": "3.0 for each 100 of all its sites", "note": "A relaxation stopped early, with forces of up to 0.27 eV/Å and pressures of up to 0.7 GPa.", "r²SCAN": 72.4, "PBEsol": 67.5, "LDA": 66.6}, {"member": "6.0 for each 100 of all its sites", "note": "A relaxation stopped early, with forces of up to 0.40 eV/Å and pressures of up to 0.4 GPa.", "r²SCAN": 112.0, "PBEsol": 105.0, "LDA": 104.0}, {"member": "12.0 for each 100 of all its sites", "note": "A relaxation stopped early, with forces of up to 0.38 eV/Å and pressures of up to 0.4 GPa.", "r²SCAN": 162.0, "PBEsol": 150.0, "LDA": 148.0}], "agreement": {"margin": 2.0, "all methods": {"on_each_member's_sign": {"agree": 3, "disagree": 0}, "on_each_pair's_order": {"agree": 3, "disagree": 0}}, "PBEsol against r²SCAN": {"on_each_member's_sign": {"agree": 3, "disagree": 0}, "on_each_pair's_order": {"agree": 3, "disagree": 0}, "mean_difference": -7.97, "mean_absolute_difference_as_percent_of_the_mean_size": 6.9, "mean_absolute_difference_in_changes_between_members_as_percent_of_their_mean_size": 7.9}, "LDA against r²SCAN": {"on_each_member's_sign": {"agree": 3, "disagree": 0}, "on_each_pair's_order": {"agree": 3, "disagree": 0}, "mean_difference": -9.27, "mean_absolute_difference_as_percent_of_the_mean_size": 8.0, "mean_absolute_difference_in_changes_between_members_as_percent_of_their_mean_size": 9.2}}}]}